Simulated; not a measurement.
{"formula": "ScZrFe2Ge2C", "space_group": "Cm", "property": "magnetic moments under pressure", "method": {"name": "r²SCAN, from cells of slightly less and more volume with the shape and atoms relaxed, at 0 K", "program": "dft", "known_error": "In our tests of r²SCAN on three strongly magnetic metals, the net moment's fall with pressure was within 12% of the measured one in two of them, but three times too small in YFe₂, and in 29 crystals whose d ln m/d ln V was 1 or more, another meta-GGA found no magnetic order in half, and typically differed by a factor of two in the rest."}, "notes": ["The remaining notes are on the crystal's structure and ground state.", "r²SCAN puts the magnetic metals Cr, Fe and Co too low in energy beside many of their compounds, so one that has been made can seem unstable, most of all where that element is among its competing phases.", "A non-collinear magnetic order, of which none was calculated, may be lower.", "r²SCAN can give a metal moments that are too large, or that the real one lacks, and can choose the wrong order."], "values": {"log_moment_slope_with_log_volume": 1.08, "hydrostatic_bulk_modulus_GPa": 137}, "structure": {"cell": {"a": 10.312, "b": 3.621, "c": 6.66, "beta": 123.89}, "sites": [["Sc", "2a", 0, 0, 0], ["Zr", "2a", 0.121, 0, 0.5577], ["Fe", "2a", 0.3581, 0, 0.1983], ["Fe", "2a", 0.7638, 0, 0.3595], ["Ge", "2a", 0.4163, 0, 0.6215], ["Ge", "2a", 0.7047, 0, 0.9401], ["C", "2a", 0.5623, 0, 0.2845]], "relaxed_in": "r²SCAN", "starting_structure": "a calculated one from the Open Quantum Materials Database"}, "ground_state": {"method": "r²SCAN", "program": "dft", "energy_above_hull_meV_per_atom": 52, "magnetic_order": "antiferromagnetic"}, "notes_on_the_results": {"notes": ["With 2% less and more volume (steps of 0.02 in ln V), and the shape and atoms relaxed, in the same magnetic order, the pressure changes by +2.86 and −2.61 GPa, which is a bulk modulus of 137 GPa. Each 1% of volume changes a by 0.34%, b by 0.25% and c by 0.41%, and the angles too.", "The integral of the spin density's size, which is 0.81 μB per atom, changes by −2.19% when squeezed and by +2.11% when stretched, so d ln m/d ln V is 1.08."]}, "run_times": {"this_property": ["r²SCAN relaxation in a fixed cell, 9 runs (14 atoms, 540 k-points, spin-polarised): from 46 s (1 step) to 1.9 min (5 steps) on 16 vCPUs (AMD EPYC), summing to 12 min."]}}